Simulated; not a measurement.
{"formula": "MnF2", "space_group": "P4_2/mnm", "property": "magnetocrystalline anisotropy and orbital moments", "method": {"name": "r²SCAN with spin–orbit coupling, in the projected form, by second variation, without the spins' canting", "program": "dft", "known_error": "On insulators with first-row d³ or high-spin d⁵ ions in our tests, it missed the measured anisotropy by up to 0.35 meV per magnetic atom. On eight of those in the DFT code, second variation missed by up to 0.13 meV, which was half of that crystal's measured value, and gave the wrong sign for one with a tiny anisotropy. r²SCAN has no unique form for spins that can tilt. On 60 random magnets with small cells, in the DFT code but with older PAW data and coarser k-meshes, the spin–orbit part in its multicollinear form, which we trust less, differed from the projected form's by a median of 21%, and had the other sign for 6."}, "notes": ["Spin–orbit coupling is added to the collinear state by second variation. In r²SCAN the spin moments within atomic spheres are Mn ±4.24 μB. This calculation leaves out the U, so its moments and gap differ from the ground state's. Without spin–orbit coupling, and on a rough k-mesh, the gap is about 3.0 eV.", "The anisotropy is for 0 K, and includes the dipolar energy. We haven't tested the orbital moments against measurements.", "The remaining notes are on the crystal's structure and ground state.", "In our tests on five chlorides and bromides, the gap in r²SCAN with a U was up to 1.5 eV too narrow. We have tested no fluoride, whose gap may be several eV too narrow.", "r²SCAN+U can choose the wrong magnetic order, or give one to a crystal that really has none."], "caution": "Some of these results are doubtful; see the notes after them.", "values": {"anisotropy_constant_MJ_per_m3": 0.46, "anisotropy_energy_meV_per_magnetic_atom": 0.11, "easy_axis": "c", "direction_is_clear_of_the_known_error": false, "orbital_moments_μB": {"spins along c": {"Mn": 0.002}, "spins along a": {"Mn": 0.002}}}, "structure": {"cell": {"a": 4.887, "c": 3.319}, "sites": [["Mn", "2a", 0, 0, 0], ["F", "4f", 0.3051, 0.3051, 0]], "relaxed_in": "r²SCAN+U (U = 1.7 eV on Mn)", "starting_structure": "a measured one from the Crystallography Open Database"}, "measured": ["The measured direction of the moments is along c, by neutron scattering (quoted by Morano et al., arXiv:2412.03545, 2024).", "A measured direction is that of the real order, which may not be the calculated one, and can change with temperature."], "ground_state": {"method": "r²SCAN+U", "program": "dft", "energy_above_hull_meV_per_atom": 0, "magnetic_order": "antiferromagnetic"}, "notes_on_the_results": {"notes": ["In the calculated order, spins are parallel out to 3.32 Å, and opposed in all of the Mn–Mn pairs at 3.83 Å and in none at 4.89 Å. The real crystal's pattern can be another.", "The easy axis comes out as c. Spins at right angles to it, along a, cost 0.114 meV per magnetic atom more, so K = 0.46 MJ/m³. In our tests on insulators semilocal functionals have missed by as much as this K, so which direction is easiest is in some doubt.", "In meV per magnetic atom, the energy along a less that along c is made of +0.000 from spin–orbit coupling in second variation and +0.114 from the dipolar fields between the atoms (without a sample's shape). Half the change in each element's spin–orbit energy is Mn +0.003, F −0.003. That splits what two elements cause together equally between them, and would add up to the first part if second order were exact.", "Orbital moments are means over a site's atoms, projected on orthogonalised (Löwdin) atomic orbitals, in second variation, and positive where parallel to the atom's spin.", "The dipolar part is summed over the spin density of the run without spin–orbit coupling. It leaves out each atom's field on itself, taking an atom to be all the points that lie nearest to it. With touching spheres as the atoms, it would be +0.107 meV per magnetic atom, in place of +0.114.", "In its projected form, r²SCAN sees the spin density only along the direction that is being tested, so a tilt of the spins away from that direction has no exchange field. Symmetry lets the spins cant when they lie along some of these directions. The projected form leaves out the energy of that canting, which can exceed the whole anisotropy, and reverse its sign. Second variation in the multicollinear form, which includes canting but can also give an ion a false anisotropy, above all one of spin ½, would make the whole energy along a less that along c +0.119 meV per magnetic atom, in place of +0.114.", "By the DFT code's own check, second variation's spin–orbit part may be off even in sign, through terms of higher order in the coupling or too coarse a k-mesh.", "The finest k-mesh has 1,400 points, with a smearing of 0.05 eV. The directions are compared by their free energies at that smearing. The PAW data and the cutoff, of 627 eV, are the defaults of the DFT code."]}, "run_times": {"this_property": ["r²SCAN single point (6 atoms, 175 k-points, spin-polarised): 22 s on 4 vCPUs (Intel Xeon).", "NumPy and SciPy, dipolar sum over the spin density: 9 s on 4 vCPUs (Intel Xeon).", "r²SCAN single point with force-theorem magnetic anisotropy, continued from the converged state, 2 runs (6 atoms, 175 k-points, 1,400-point k-mesh for the non-self-consistent bands, spin-polarised): 3.1 to 3.6 min each on 4 vCPUs (Intel Xeon).", "Together these used 29 vCPU-minutes."]}}